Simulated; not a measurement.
{"formula": "BaMnIrO6", "space_group": "P312", "property": "Bader charges", "method": {"name": "r²SCAN+U (U = 1.7 eV on Mn), with Bader's analysis of the density", "program": "our DFT code", "known_error": "In our tests on over 100 crystals, our DFT code's and VASP's mean charges of an element differed by 0.01 e in the median, and by about 0.3 e at most, in perchlorates, where our DFT code's match a calculation with all the electrons."}, "notes": ["A Bader charge is not an oxidation state: in a salt it's usually smaller, and in an alloy it also counts how the atoms share the space.", "Our own script averages the atoms' charges, and gives any maximum of the density on a bond between two like atoms of a non-metal or metalloid to those atoms.", "The values leave out spin–orbit coupling.", "The remaining notes are on the crystal's structure and ground state.", "The magnetic orders were compared without spin–orbit coupling, which is strong on Ir, and can change which is lowest.", "r²SCAN+U can choose the wrong magnetic order, or give one to a crystal that really has none."], "caution": "The crystal's structure or ground state is in some doubt; see the notes after the results.", "structure": {"cell": {"a": 5.111, "c": 5.752}, "sites": [["Ba", "1a", 0, 0, 0], ["Mn", "1d", "1/3", "2/3", 0.5], ["Ir", "1f", "2/3", "1/3", 0.5], ["O", "6l", 0.0043, 0.384, 0.6838]], "relaxed_in": "r²SCAN+U (U = 1.7 eV on Mn)", "starting_structure": "a calculated one from the Alexandria database"}, "values": {"mean_charges_e": {"Ba": 1.71, "Mn": 2.01, "Ir": 2.26, "O": -1.0}, "mean_basin_volumes_Å3": {"Ba": 25.7, "Mn": 6.7, "Ir": 10.9, "O": 14.4}}, "ground_state": {"method": "r²SCAN+U", "program": "our DFT code", "energy_above_hull_meV_per_atom": 0, "magnetic_order": "antiferromagnetic"}, "notes_on_the_results": {"notes": ["The remaining notes are on the crystal's structure and ground state.", "The crystal has moments on Ir, which has no U, and in our tests on such compounds the gap in r²SCAN+U was typically a third of HSE06's."]}, "run_times": {"this_property": ["Our DFT code, r²SCAN+U single point with Bader charges (18 atoms, 256 k-points, spin-polarised): 20 s on 16 vCPUs (AMD EPYC)."]}}